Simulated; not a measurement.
{"formula": "Zn2PaNpO8", "space_group": "C2/m", "property": "relaxed structure and formation energy", "method": {"name": "r²SCAN", "program": "dft", "known_error": "On compounds of Pa to Cm in our tests, with or without rVV10, it missed over 50 measured formation enthalpies by 0.07 to 0.08 eV per atom and 147 volumes by 2.2% on average."}, "notes": ["A learned potential took the relaxation's first steps, and DFT finished it. No distortion of lower symmetry was looked for, except any that an order of spins or orbitals brings, so the crystal may be unstable against one.", "The values with spin–orbit coupling rest on a further run, with no atom moved. All the others leave it out. With Pa to Cm we haven't tested the coupling's effect on the formation energy against measurement, and it can differ much between functionals and between programs.", "The hull is built from a list of measured and predicted phases of these elements, in the same method. Most of those were relaxed by a learned potential and then loosely by DFT, which in a few left the potential's cell as it was.", "In our tests the cohesive energies of Th to Cm missed by up to 1 eV per atom.", "A label such as O1 counts that element's sites, in the structure's order.", "The formation energy is relative to hcp Zn, tetragonal Pa, α-Np and O₂ molecules.", "Our list of phases has no other structure of this formula, so none was compared.", "Few compounds of Pa have been made, so a missing competing phase is likelier than usual.", "Protactinium and neptunium have no stable isotopes, so this crystal is radioactive.", "Where empty 5f levels set the gap, that in r²SCAN can be far narrower than a hybrid functional's, and we haven't tested it against measurement.", "With spin–orbit coupling a gap in r²SCAN is usually too narrow, so it needn't be nearer the real one than the gap without."], "structure": {"cell": {"a": 6.779, "b": 6.386, "c": 7.15, "beta": 92.11}, "sites": [["Zn", "4i", 0.4833, 0, 0.7799], ["Pa", "2a", 0, 0, 0], ["Np", "2c", 0, 0, 0.5], ["O", "4i", 0.2712, 0, 0.5155], ["O", "4i", 0.3016, 0, 0.0025], ["O", "8j", 0.0024, 0.2007, 0.263]], "relaxed_in": "r²SCAN", "before_relaxation": {"source": "a calculated one from the Alexandria database", "space_group": "C2/m", "cell": {"a": 6.898, "b": 6.543, "c": 7.137, "beta": 93.69}, "sites": [["Zn", "4i", 0.4731, 0, 0.7796], ["Pa", "2a", 0, 0, 0], ["Np", "2c", 0, 0, 0.5], ["O", "4i", 0.2732, 0, 0.5273], ["O", "4i", 0.3003, 0, 0.0061], ["O", "8j", 0.0044, 0.1963, 0.2628]]}}, "values": {"formation_energy_eV_per_atom": -2.597, "energy_above_hull_meV_per_atom": 62, "cohesive_energy_eV_per_atom": 5.63, "band_gap_eV": 0.95, "gap_is_direct": false, "least_direct_gap_eV": 0.96, "density_g_per_cm3": 7.8, "volume_Å3_per_atom": 12.89, "magnetic_order": "none", "formation_energy_with_spin_orbit_eV_per_atom": -2.632, "band_gap_with_spin_orbit_eV": 0.79, "least_direct_gap_with_spin_orbit_eV": 0.79, "dimensions_of_bonding": 3, "is_polar": false, "nearest_neighbours_Å": {"Np–O": 1.84, "Zn–O": 1.94, "Pa–O": 2.04}, "neighbours": {"Zn": "6 O (5 at 1.94 to 2.33 and 1 at 2.74 Å) [ZnO₆ octahedron, uneven bonds, angles 75 to 105°]", "Pa": "6 O (2 at 2.04 and 4 at 2.27 Å) [PaO₆ octahedron, uneven bonds, angles 69 to 111°]", "Np": "6 O (2 at 1.84 and 4 at 2.13 Å, the nearest two 180° apart) [NpO₆ octahedron, uneven bonds, angles 74 to 106°]", "O1": "1 Np at 1.84 Å and 2 Zn at 2.33 and 2.74 Å", "O2": "1 Pa at 2.04 Å and 2 Zn at 2.05 and 2.09 Å", "O3": "1 Zn at 1.94 Å, 1 Np at 2.13 Å and 1 Pa at 2.27 Å"}, "shortest_distances_of_other_pairs_Å": {"Zn–Zn": 3.15, "Zn–Pa": 3.56, "Pa–Np": 3.57, "Zn–Np": 3.77}, "lowest_mixture_of_other_formulas": [{"formula": "NpO3", "space_group": "I4/mcm", "share_of_atoms": 0.333, "formation_energy_eV_per_atom": -2.971, "structure_is_by_analogy": true}, {"formula": "ZnO", "space_group": "P6_3mc", "share_of_atoms": 0.333, "formation_energy_eV_per_atom": -1.636, "structure_is_from": "the Materials Project"}, {"formula": "Pa2O5", "space_group": "R-3m", "share_of_atoms": 0.292, "formation_energy_eV_per_atom": -3.848, "structure_is_from": "our own calculations"}, {"formula": "O2", "space_group": "C2/m", "share_of_atoms": 0.042, "formation_energy_eV_per_atom": -0.028, "structure_is_from": "the Materials Project"}], "energy_above_that_mixture_meV_per_atom": 62}, "notes_on_the_results": {"notes": ["Through its 6 O, Zn shares edges with 2 Zn, and corners with 4 Pa and 4 Np. Through its 6 O, Pa shares edges with 2 Np, and corners with 8 Zn. Through its 6 O, Np shares edges with 2 Pa, and corners with 8 Zn.", "No moments survive from a start with parallel spins.", "The band gap is indirect, from a point near k = (0, 0.61, 0) to the zone-boundary point k = (1, 0, 0). The least direct gap lies at the zone-boundary point k = (1, 0, 0). Here k is in the reciprocal axes of the conventional cell.", "Spin–orbit coupling changes the gap by at most a third, and on average narrows the direct gaps by under a third of the least one, so the bands are taken not to be inverted by it."]}, "run_times": {"relaxation_and_ground_state": ["The learned potential PET-OMat, first guess at the structure, which DFT may not use (12 atoms): 7 s on 4 vCPUs (AMD EPYC).", "r²SCAN single point, 3 runs (12 atoms): from 22 s (72 k-points) to 71 s (64 k-points, spin-polarised) on 4 vCPUs (Intel Xeon), summing to 2.5 min.", "r²SCAN single point (12 atoms, 64 k-points, spin-polarised): 28 s on 16 vCPUs (AMD EPYC).", "r²SCAN relaxation (12 atoms, 108 k-points, 11 steps): 57 s on 16 vCPUs (Intel Xeon).", "r²SCAN single point with band energies (12 atoms, 147 k-points, bands at 220 k-points): 20 s on 16 vCPUs (Intel Xeon).", "r²SCAN single point with band energies (12 atoms, 147 k-points, bands at 14 k-points): 33 s on 4 vCPUs (Intel Xeon).", "r²SCAN+SOC single point with band energies, 2 runs (12 atoms, 72 k-points): 47 s (bands at 13 k-points) and 4.4 min (with a search for the band edges over many further k-points) on 16 vCPUs (Intel Xeon).", "Together these used 2.1 vCPU-hours."]}}